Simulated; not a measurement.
{"formula": "InGeO3", "space_group": "P-31m", "property": "point defect", "of": {"defect": "O vacancy"}, "method": {"name": "HSE06 supercell at one k-point, with the atoms held where r²SCAN left them after a search in PBEsol, and corrected for its size", "program": "VASP 6.6.1, with our DFT code for the band gap and the permittivities, and pydefect 0.10.1 for the correction", "known_error": "Seven anion vacancies' levels were 0.5 eV from measured ones on average."}, "notes": ["Charges from +2 to −2 were calculated, in a supercell of 80 atoms whose images lie 10.6 Å apart. There, at one mean-value k-point, away from Γ, VASP relaxed eleven defect structures with PBEsol, and then, with r²SCAN, the best at each charge that the defect held. A relaxation stops, often at its first step in the second functional, once it is predicted to gain under 4 meV more in the first or 8 meV in the second, and that gain is counted. One that runs out of steps may have up to 50 meV left. The size correction (after Kumagai and Oba) uses a static permittivity of 7.9 to 10.6 by axis.", "The remaining notes are on the crystal's structure and ground state.", "The gap of an oxide of Zn, Cd, In or tetravalent Sn in r²SCAN is often half the real one."], "caution": "Some of these results are doubtful; see the notes after them.", "structure": {"cell": {"a": 5.316, "c": 5.959}, "sites": [["In", "2c", "1/3", "2/3", 0], ["Ge", "2e", 0, 0, 0.2967], ["O", "6k", 0.317, 0, 0.1973]], "relaxed_in": "r²SCAN", "starting_structure": "a calculated one from the Alexandria database"}, "values": {"host_band_gap_eV": 2.74, "stable_charges": [2, 1, 0], "transition_levels": [{"charges": "+2/+1", "above_valence_band_eV": 1.2, "below_conduction_band_eV": 1.54}, {"charges": "+1/0", "above_valence_band_eV": 1.26, "below_conduction_band_eV": 1.47}]}, "ground_state": {"method": "r²SCAN", "program": "our DFT code", "energy_above_hull_meV_per_atom": 82, "magnetic_order": "none"}, "notes_on_the_results": {"notes": ["VASP then ran HSE06 on three of the defect's structures and on the perfect cell, with the atoms held. Those are the states that were stable in r²SCAN or might become so, and the hybrid hasn't tested any other charge. The valence-band top is the perfect cell's highest level, moved by r²SCAN's step from its k-point to the true top, and the gap of 2.7 eV is HSE06's by our DFT code.", "As the Fermi level rises through the gap, the defect's charge goes from +2 to +1, then 0. (+2/+1) lies 1.20 eV above the valence-band top and 1.54 eV below the conduction-band bottom. (+1/0) lies 1.26 eV above the valence-band top and 1.47 eV below the conduction-band bottom. No negative state was found to be stable in the gap.", "Counting from the valence-band top, the study from r²SCAN's energies, in the same gap, has (+2/+1) at 1.08 eV; (+1/0) at 1.24 eV.", "At a charge of 0, its nearest Ge (at first 1.79 Å away) moves about 0.25 Å inwards, and its 2 nearest In (at first 2.16 Å away) move by under 0.05 Å on average. At a charge of +1, with one unpaired electron and 49% of the atoms' spin on two Ge, its nearest Ge (at first 1.79 Å away) moves by under 0.05 Å on average, and its 2 nearest In (at first 2.16 Å away) move about 0.15 Å outwards. At a charge of +2, its nearest Ge (at first 1.79 Å away) moves about 0.6 Å outwards, and its 2 nearest In (at first 2.16 Å away) move about 0.25 Å outwards.", "The charge +1 is stable by only 0.03 eV, which is within this method's error, so it may not be stable at all. HSE06 often makes so wide a gap too narrow, by a few tenths of an eV or, in the widest, by over 2 eV, so levels may lie further from one edge or both than is given, and one just inside the true gap may be missed."]}, "run_times": {"this_property": ["Our DFT code, r²SCAN single point (10 atoms, 81 k-points): 6 s on 4 vCPUs (AMD EPYC).", "Our DFT code, HSE06 single point with band energies (10 atoms, 81 k-points, bands at 2 k-points): 32 s on 16 vCPUs (AMD EPYC).", "Our DFT code, r²SCAN single point with band energies (10 atoms, 180 k-points, bands at 4 k-points): 7 s on 4 vCPUs (AMD EPYC).", "Our DFT code, r²SCAN DFPT Γ-point phonons, permittivity and Born charges with their ground state (10 atoms, 5×5×5 k-mesh, further k-points of its own for the field's response): 1.7 min on 4 vCPUs (Intel Xeon 6975P-C).", "pydefect, finite-size charge corrections, 13 runs: 2 to 3 s each on 4 vCPUs (AMD EPYC), summing to 34 s.", "Its runs, timed or not, include those on the perfect crystal, and the semilocal search for the defect's structures."]}}